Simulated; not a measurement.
{"material": "amorphous Zr₀.₉Hf₀.₁O₂ on monolayer MoTe₂", "family": "amorphous insulators on monolayer channels", "design": {"channel": "MoTe2", "host": "Zr", "guest": "Hf", "share": 0.1, "nitrogen": 0}, "what": "one cell of amorphous Zr₀.₉Hf₀.₁O₂", "formula": "Hf3Zr30O66", "method": "Quenched from the melt with the learned potential PET-MAD, which also gave the vibrations, and relaxed with its cell in r²SCAN (our DFT code). The gap with vibrations is from one snapshot, so its difference from the gap at rest is noisy. A gap is at Γ. It passes over one filled level for every 20 anions, and up to as many empty ones that are spread over fewer than ten atoms. The optical permittivity is from r²SCAN in VASP.", "check_against_measurements": {"summary": "This method failed its check, against 20 barriers for holes by photoemission on MoS₂ and WS₂ of one or more layers. A change of insulator was 1.31 eV off (root mean square), where 0.5 was allowed and predicting no change gives 1.28. The values were 1.0 eV off, and the worst, one each of TiO₂ and ZnO, 2.5 eV. Three changes of channel on silica were 0.95 eV off, against 0.57. Six conduction edges by internal photoemission were from 0.4 eV too low to 1.4 eV too high. These figures are from before hydrogen was tethered to the anions in the melt. The channel's gap, which the barrier for electrons subtracts, is unchecked, as are the density, the permittivity and the bonds.", "properties": {}}, "caveats": ["By our own rule, a cell is partly crystallised if its cations' strongest Bragg peak is over half a perfect crystal's. Glassy ones have 0.15 to 0.4 of it, and some lie between.", "The hybrid's gaps of these glasses can miss those of real films by about 2 eV either way. Silica's is 9.9 eV against a measured 8.9 (Afanas'ev and Stesmans, 2000)."], "quench_ps": 13.8, "partly_crystallised": false, "density_g_cm3": 5.664, "optical_permittivity_zz": 4.465, "gap_ev": {"r2scan": 4.305, "hse06": 5.372, "dielectric_dependent_pbe0": 5.893, "dielectric_dependent_pbe0_with_vibrations": 5.587}, "cations": {"Hf": {"anions_around": 6.333, "median_bond_angstrom": 2.075}, "Zr": {"anions_around": 6.633, "median_bond_angstrom": 2.136}}, "largest_force_left_ev_angstrom": 0.038, "structure_from_learned_potential": {"lattice_angstrom": [[10.84, 0.0, 0.0], [0.0, 10.84, 0.0], [0.0, 0.0, 10.84]], "sites_fractional": [["O", 0.6319, 0.3408, 0.2943], ["Zr", 0.4072, 0.2514, 0.9437], ["Zr", 0.0286, 0.9258, 0.2513], ["Zr", 0.6271, 0.5063, 0.7325], ["O", 0.4615, 0.6817, 0.0489], ["O", 0.4067, 0.4433, 0.0036], ["O", 0.0033, 0.0047, 0.4286], ["Zr", 0.3417, 0.9164, 0.0684], ["Zr", 0.3888, 0.9204, 0.7418], ["Zr", 0.3238, 0.3739, 0.217], ["O", 0.364, 0.6733, 0.4191], ["O", 0.2625, 0.2721, 0.0805], ["Zr", 0.1251, 0.9196, 0.5651], ["Zr", 0.632, 0.006, 0.0009], ["O", 0.0616, 0.3228, 0.709], ["O", 0.2106, 0.531, 0.1682], ["O", 0.4835, 0.0235, 0.1298], ["O", 0.294, 0.795, 0.6146], ["Zr", 0.7526, 0.3366, 0.4298], ["O", 0.2178, 0.5919, 0.7603], ["Zr", 0.8658, 0.9511, 0.7972], ["Hf", 0.0402, 0.737, 0.009], ["O", 0.9265, 0.8643, 0.0954], ["O", 0.2814, 0.2807, 0.8191], ["O", 0.7888, 0.6353, 0.5003], ["O", 0.4542, 0.6293, 0.8053], ["O", 0.0437, 0.1304, 0.9062], ["O", 0.3652, 0.8153, 0.2414], ["O", 0.8426, 0.3094, 0.8909], ["Zr", 0.85, 0.4989, 0.9675], ["O", 0.9937, 0.0337, 0.6677], ["O", 0.6807, 0.6882, 0.7438], ["Zr", 0.6149, 0.7253, 0.9235], ["O", 0.2083, 0.21, 0.5643], ["O", 0.7048, 0.1218, 0.1392], ["O", 0.1941, 0.9944, 0.1668], ["O", 0.6503, 0.5205, 0.9368], ["Zr", 0.3267, 0.5975, 0.9339], ["O", 0.0128, 0.3175, 0.0858], ["O", 0.2687, 0.4644, 0.54], ["O", 0.0222, 0.7594, 0.6128], ["O", 0.2768, 0.9911, 0.4725], ["Zr", 0.1172, 0.3707, 0.5119], ["O", 0.536, 0.5771, 0.5858], ["O", 0.1575, 0.3401, 0.3223], ["O", 0.7352, 0.1486, 0.4003], ["Zr", 0.5658, 0.1559, 0.2683], ["O", 0.4954, 0.0313, 0.3968], ["O", 0.5285, 0.3519, 0.7921], ["Hf", 0.3758, 0.1564, 0.4945], ["O", 0.5519, 0.1346, 0.8894], ["O", 0.7726, 0.3782, 0.0974], ["Zr", 0.6733, 0.7592, 0.5683], ["O", 0.6747, 0.5982, 0.1984], ["O", 0.645, 0.8284, 0.1033], ["O", 0.455, 0.5108, 0.2421], ["O", 0.466, 0.884, 0.9111], ["O", 0.1194, 0.7727, 0.1754], ["O", 0.8899, 0.7946, 0.3234], ["Zr", 0.5944, 0.4379, 0.1169], ["O", 0.9397, 0.5958, 0.1347], ["O", 0.8006, 0.6863, 0.9789], ["O", 0.7721, 0.147, 0.6935], ["O", 0.4997, 0.2744, 0.1203], ["O", 0.2295, 0.7634, 0.9692], ["Zr", 0.8802, 0.3261, 0.7119], ["Zr", 0.5895, 0.2033, 0.7008], ["Zr", 0.8563, 0.2033, 0.0541], ["Zr", 0.4135, 0.8644, 0.4444], ["O", 0.7875, 0.9083, 0.6076], ["Zr", 0.1349, 0.1427, 0.065], ["O", 0.0353, 0.5691, 0.9241], ["O", 0.588, 0.7817, 0.3878], ["Zr", 0.5133, 0.6874, 0.2415], ["O", 0.9172, 0.2572, 0.5261], ["Zr", 0.0312, 0.6155, 0.7396], ["O", 0.1249, 0.8041, 0.403], ["Zr", 0.3531, 0.6089, 0.6123], ["O", 0.2158, 0.9856, 0.7234], ["O", 0.0062, 0.5164, 0.5836], ["Zr", 0.1576, 0.1661, 0.7594], ["O", 0.5122, 0.8582, 0.6101], ["O", 0.6956, 0.8886, 0.859], ["O", 0.2922, 0.0685, 0.9566], ["O", 0.9812, 0.8089, 0.8428], ["O", 0.5323, 0.2493, 0.5341], ["O", 0.8541, 0.5125, 0.7739], ["Zr", 0.9623, 0.6732, 0.4573], ["O", 0.8117, 0.0621, 0.9385], ["O", 0.3888, 0.2374, 0.3287], ["O", 0.8917, 0.417, 0.3423], ["Zr", 0.7999, 0.7387, 0.1667], ["Zr", 0.0265, 0.444, 0.2204], ["Hf", 0.2185, 0.677, 0.2941], ["O", 0.7167, 0.3791, 0.6194], ["O", 0.9765, 0.0951, 0.1671], ["O", 0.438, 0.0851, 0.6733], ["O", 0.0862, 0.5673, 0.368], ["Zr", 0.8585, 0.0736, 0.5232]]}, "structure_after_r2scan": {"lattice_angstrom": [[10.836, -0.158, -0.061], [-0.158, 10.832, 0.385], [-0.061, 0.385, 10.827]], "sites_fractional": [["O", 0.6265, 0.3458, 0.2946], ["Zr", 0.4066, 0.2617, 0.9354], ["Zr", 0.0343, 0.9189, 0.2528], ["Zr", 0.653, 0.5114, 0.7208], ["O", 0.4849, 0.658, 0.0425], ["O", 0.404, 0.4489, 0.9766], ["O", 0.0045, 0.9906, 0.4257], ["Zr", 0.3339, 0.931, 0.0597], ["Zr", 0.3944, 0.8915, 0.7356], ["Zr", 0.3125, 0.3696, 0.219], ["O", 0.3675, 0.6684, 0.4135], ["O", 0.2544, 0.2777, 0.0747], ["Zr", 0.1256, 0.9037, 0.5647], ["Zr", 0.6272, 0.0068, 0.0082], ["O", 0.0711, 0.2891, 0.7158], ["O", 0.1988, 0.5291, 0.1694], ["O", 0.4711, 0.0335, 0.1252], ["O", 0.2786, 0.7816, 0.6044], ["Zr", 0.739, 0.3304, 0.4373], ["O", 0.2184, 0.5805, 0.7648], ["Zr", 0.8843, 0.9832, 0.8245], ["Hf", 0.0398, 0.7421, 0.0045], ["O", 0.9292, 0.8654, 0.0931], ["O", 0.2991, 0.275, 0.7938], ["O", 0.7618, 0.6165, 0.5356], ["O", 0.4325, 0.6935, 0.7989], ["O", 0.0372, 0.1008, 0.9008], ["O", 0.3688, 0.8105, 0.2212], ["O", 0.8572, 0.3165, 0.8992], ["Zr", 0.8482, 0.5033, 0.9683], ["O", 0.0047, 0.0253, 0.6638], ["O", 0.6704, 0.703, 0.7381], ["Zr", 0.6203, 0.7346, 0.9129], ["O", 0.2244, 0.1992, 0.5715], ["O", 0.6933, 0.1204, 0.1504], ["O", 0.1909, 0.0045, 0.1645], ["O", 0.6521, 0.5262, 0.9228], ["Zr", 0.3247, 0.6113, 0.9293], ["O", 0.0034, 0.3232, 0.1025], ["O", 0.2636, 0.4623, 0.5466], ["O", 0.0154, 0.7377, 0.5875], ["O", 0.2825, 0.9959, 0.4892], ["Zr", 0.1238, 0.35, 0.5251], ["O", 0.5252, 0.5679, 0.6], ["O", 0.1483, 0.3364, 0.3316], ["O", 0.7434, 0.153, 0.3985], ["Zr", 0.5603, 0.1658, 0.2663], ["O", 0.4902, 0.0324, 0.3926], ["O", 0.5464, 0.3551, 0.7831], ["Hf", 0.3921, 0.1499, 0.5061], ["O", 0.5538, 0.1464, 0.8978], ["O", 0.7587, 0.3842, 0.0965], ["Zr", 0.6663, 0.7755, 0.5553], ["O", 0.6729, 0.5957, 0.2068], ["O", 0.6444, 0.8287, 0.1102], ["O", 0.4416, 0.5095, 0.2362], ["O", 0.4674, 0.8966, 0.9192], ["O", 0.1204, 0.7739, 0.1711], ["O", 0.8971, 0.7679, 0.3275], ["Zr", 0.5792, 0.4574, 0.1057], ["O", 0.9388, 0.5957, 0.1316], ["O", 0.7993, 0.6918, 0.9794], ["O", 0.7932, 0.1416, 0.7091], ["O", 0.491, 0.2874, 0.12], ["O", 0.2326, 0.7698, 0.9682], ["Zr", 0.8962, 0.3283, 0.7162], ["Zr", 0.6057, 0.2015, 0.7127], ["Zr", 0.8419, 0.2127, 0.0713], ["Zr", 0.3898, 0.8662, 0.4249], ["O", 0.7759, 0.9196, 0.578], ["Zr", 0.1211, 0.1494, 0.0623], ["O", 0.0337, 0.578, 0.9239], ["O", 0.5866, 0.7845, 0.3784], ["Zr", 0.5153, 0.6886, 0.2413], ["O", 0.9238, 0.2631, 0.523], ["Zr", 0.0352, 0.6125, 0.7356], ["O", 0.1708, 0.8263, 0.3861], ["Zr", 0.3501, 0.6059, 0.6098], ["O", 0.224, 0.9597, 0.7282], ["O", 0.0015, 0.488, 0.6026], ["Zr", 0.1782, 0.1383, 0.7656], ["O", 0.4974, 0.8463, 0.5885], ["O", 0.7052, 0.9053, 0.8628], ["O", 0.2758, 0.0841, 0.9464], ["O", 0.9868, 0.8236, 0.8402], ["O", 0.5579, 0.2432, 0.5322], ["O", 0.8568, 0.521, 0.7735], ["Zr", 0.9257, 0.6216, 0.4568], ["O", 0.8055, 0.0749, 0.9614], ["O", 0.3851, 0.2423, 0.3384], ["O", 0.876, 0.4567, 0.3602], ["Zr", 0.8012, 0.7354, 0.1646], ["Zr", 0.0212, 0.4487, 0.2325], ["Hf", 0.2179, 0.6734, 0.2922], ["O", 0.7294, 0.3696, 0.6266], ["O", 0.9713, 0.0926, 0.1705], ["O", 0.4591, 0.0704, 0.681], ["O", 0.0865, 0.569, 0.3758], ["Zr", 0.8736, 0.0735, 0.5204]]}, "run_times": ["r²SCAN and HSE06 on the channel in our DFT code, 2 runs (3 to 12 atoms): 17 to 235 s each on 16 vCPUs (AMD EPYC, Intel Xeon).", "melt, quench and vibrations of the glass with PET-MAD, 6 runs (99 atoms): 2,124 to 2,845 s each on 4 vCPUs (AMD EPYC).", "r²SCAN relaxation of the glass in our DFT code, 6 runs (99 atoms): 138 to 307 s each on 16 vCPUs (AMD EPYC).", "levels of the glass in our DFT code, once with HSE06 and twice with dielectric-dependent PBE0, 6 runs (99 atoms): 221 to 571 s each on 16 vCPUs (AMD EPYC, Intel Xeon).", "melt and quench of the film with PET-MAD, 16 runs (150 atoms): 2,402 to 4,695 s each on 4 vCPUs (AMD EPYC).", "relaxation of the sheet on the film with PET-MAD and D3, 16 runs (186 atoms): 472 to 1,298 s each on 4 vCPUs (AMD EPYC).", "r²SCAN+rVV10 relaxation of the stack in our DFT code, 16 runs (186 atoms): 109 to 322 s each on 16 vCPUs (AMD EPYC, Intel Xeon)."]}